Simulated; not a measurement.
{"property": "binding of a point defect to a dislocation", "host": "GaN", "host_structure": "wurtzite", "dislocation": "perfect basal screw dislocation", "burgers_vector": "1/3⟨11-20⟩, 3.18 Å long", "line": "⟨11-20⟩", "form": "shuffle set, in the middle of a six-membered ring (rings as seen along the line)", "defect": "Na in place of Ga", "series": ["Substitutes for Ga, and its vacancy, at the perfect basal screw dislocation (shuffle set) in GaN, by defect", "Na in place of Ga at the dislocations of GaN, by dislocation"], "definition": "The defect's energy in the perfect crystal less that at its best place found at the core, each over the same cell without it, so that a positive value means attraction. The defect is defined by the atoms added and removed, and may take any shape. The main value has the Fermi level at the middle of each method's own gap, and on each side the charge that HSE06 makes stable there, among those found. The cores' own bands keep their filling.", "cell": "A periodic cell of 576 atoms, 12.7 Å long along the line, has two straight dislocations of opposite sign. Each lies 16 Å from the nearest other, and the cell was strained to cancel its mean stress, except along the line. They were begun undissociated, and the cell is too small for widely split partials. One dislocation takes the defect.", "method": "Plane-wave PAW DFT in our DFT code, at 0 K, with no vibrations or spin–orbit coupling. Every run has a cutoff of 330 eV (the middle of its fade, and below the program's default for many elements) and Gaussian smearing of 0.01 eV. r²SCAN relaxed the structures, at its own lattice. The values in HSE06 and a dielectric-dependent r²SCAN hybrid (18.4% exact exchange, which is 1/ε∞ in r²SCAN) are single points on those. Each supercell's energy follows our DFT code's search for lower electronic states, magnetic ones included. The reference is a perfect supercell of 576 atoms with the same length along the line. Forces are under 0.02 eV/Å, at the k-point (¼, ¼, ¼). Charged cells have Kumagai and Oba's correction, with r²SCAN's static permittivity (a mean of 9.9), and the two cells are aligned by the potential at the atoms farthest from the cores. A charge counts only where our own test finds its carriers bound to the defect, and not spread through the cell or along a core. A carrier that only a hybrid's own relaxation would trap is missed.", "search": "At the core the learned potential PET-MAD made 57 relaxations, from unlike sites and from random leaps. At each charge of the main search another learned potential relaxed 35 starts. DFT relaxed 16 structures: the lowest of those and some sites picked for their strain or bonding, and at other charges its own lowest and some with a bond opened. The perfect crystal was searched likewise, with 7 in DFT.", "known_errors": "This kind of calculation missed its small check against measurements. In Si, r²SCAN binds neutral O 44% and neutral B 90% more strongly than measured, and neutral Au 53% more weakly, though measurements average over sites. A weaker check of sites, mostly against images of nitride alloys, passed with 9 of 10: in eight cases in GaN, AlN and diamond (four from one experiment) r²SCAN puts the solute on the observed side of the core, as its size alone would, and in GaN it picks the dislocation that gathers more Al, but not the one that gathers more Mg. Binding energies in other hosts, and the charge levels, are unchecked. In 15 repeats, a cell with 1.8 times the atoms changed r²SCAN's binding by 0.025 eV (3%) on average, and by up to 0.08 eV (20%) for a charged dopant in GaAs. In 5, a longer line changed it by 0.016 eV (1%) on average. In 29 random cases, two searches from different seeds, one twice as wide and neither with exchanges of atoms, gave main values within 0.05 eV in 25. For a vacancy and an interstitial in SiC they differed by 0.6 and 0.7 eV (19 and 66%). In 6 cases the energy at some charge differed by over 0.1 eV, so the other charges and the levels are less sure. On 67 bindings in 14 semiconductors, r²SCAN in VASP differed by 0.024 eV (2%) on average, and at most by 0.18 eV (43%), for Cu in InP. That leaves out five in which VASP ended in another spin state, and those in which it gave no value. In 58 tests of r²SCAN, PBEsol and RPBE on small cells, these settings gave forces within 0.5% of those at 600 eV with the default cores.", "charge": {"at_the_core": -2, "in_the_perfect_crystal": -2}, "binding_energy_eV": {"r²SCAN": 1.57, "HSE06": 1.57, "dielectric-dependent r²SCAN hybrid": 1.62}, "agreement": "All find attraction. They span 0.05 eV, or 3% of their mean size.", "by_charge": {"+2": {"r²SCAN at the core": "leaves holes in a band", "r²SCAN in the perfect crystal": "leaves holes in a band"}, "+1": {"r²SCAN at the core": "5 N + 1 Ga at 2.29–2.73 Å, 3.0 μB, and metastable, as freeing carriers to a band gains 0.09 eV", "r²SCAN in the perfect crystal": "4 N at 2.21–2.25 Å, 3.0 μB"}, "0": {"r²SCAN at the core": "4 N + 1 Ga at 2.27–2.76 Å, 2.0 μB", "r²SCAN in the perfect crystal": "4 N at 2.21–2.23 Å, 2.0 μB", "binding_eV": {"r²SCAN": 2.03, "HSE06": 2.17}}, "−1": {"r²SCAN at the core": "4 N + 1 Ga at 2.23–2.76 Å, 1.0 μB", "r²SCAN in the perfect crystal": "4 N at 2.20–2.21 Å, 1.0 μB", "binding_eV": {"r²SCAN": 1.81, "HSE06": 2.0}}, "−2": {"r²SCAN at the core": "4 N + 1 Ga at 2.25–2.76 Å, 0.0 μB", "r²SCAN in the perfect crystal": "4 N at 2.20–2.22 Å, 0.0 μB", "binding_eV": {"r²SCAN": 1.57, "HSE06": 1.57}}}, "charge_levels": {"about": "Transitions between the charges that count, in eV above the perfect crystal's valence edge, so with no shallow, hydrogen-like ones. HSE06 has only the charges that r²SCAN makes stable in or near its gap, at the core or in the crystal. The core's are given only within the window in which the clean core stays neutral, as judged by the clean array's bands and by opening a bond to trap two carriers, with like trials of one. Here it's narrowed by a deeper trap, which separate runs found by relaxing a guest's charged form without the guest.", "r²SCAN": {"crystal's_gap": 2.37, "in_the_perfect_crystal": {"+1/0": 0.1, "0/−1": 0.45, "−1/−2": 0.88}, "window": [0.16, 2.15], "at_the_core": {"0/−1": 0.67, "−1/−2": 1.13}, "binding_eV_with_the_Fermi_level_at_the_window's_ends": [2.03, 1.57]}, "HSE06": {"crystal's_gap": 3.21, "in_the_perfect_crystal": {"+1/0": 0.53, "0/−1": 0.88, "−1/−2": 1.12}, "window": [0.24, 2.98], "at_the_core": {"+1/0": 0.38, "0/−1": 1.04, "−1/−2": 1.55}, "binding_eV_with_the_Fermi_level_at_the_window's_ends": [2.02, 1.57]}}, "by_place": {"about": "r²SCAN's binding at each unlike place that it relaxed, with the charge 0 there and in the perfect crystal.", "columns": ["x from the core's middle (Å)", "y", "the clean site's volume (% over the crystal's)", "nearest atoms", "binding (eV)"], "rows": [[1.0, -0.9, 2.1, "4 N + 1 Ga at 2.27–2.76 Å", 2.03], [-1.8, -0.7, 0.2, "5 N + 1 Ga at 2.21–2.70 Å", 1.73], [-0.7, 1.7, 2.1, "5 N + 1 Ga at 2.23–2.71 Å", 1.72], [2.0, 1.8, -0.8, "4 N at 2.17–2.31 Å", 1.09], [7.5, -8.6, 0.0, "4 N at 2.19–2.25 Å", 0.04, "between the dislocations"]]}, "structures_in_r²SCAN": {"about": "Of the main states. Atoms are given in Å from the guest, with z along the line, and at the core y normal to (0001). The crystal's nearest neighbours are 1.95 Å apart. A Löwdin charge depends on its basis, and suits only a comparison of the two places.", "clean_core": {"period_ang": 3.18, "in_6.37_ang_of_line": {"rings_of_3_4_5_or_7_atoms": {}, "atoms_without_their_four_usual_neighbours": {}}, "shortest_and_longest_bonds_ang": {"Ga–N": [1.9, 2.14]}, "least_and_greatest_bond_angle_deg": [91, 130]}, "at_the_core": {"ang_from_the_core's_middle": 1.3, "clean_site's_Voronoi_volume_percent_over_the_crystal's": 2.1, "clean_site's_neighbours": {"N": 4}, "electron's_potential_energy_at_the_clean_site_over_the_far_atoms'_eV": -0.34, "nearest_atoms": "4 N + 1 Ga at 2.25–2.76 Å", "ang_off_its_site": 0.07, "host_atoms_that_moved_over_0.3_bonds": 0, "Lowdin_charge_e": 0.82, "moment_added_to_the_cell_muB": 0.0, "charge_correction_eV": 0.37, "atoms": ["Na 0.00 0.00 0.00", "N 1.20 -0.67 1.78", "N 1.13 -0.73 -1.84", "N -1.95 -0.67 -1.05", "N 0.02 2.18 0.86", "Ga -2.72 0.04 0.50", "Ga 0.95 2.57 -0.78", "N -1.68 -0.60 2.28", "Ga 1.04 -2.51 1.40", "N 0.00 1.93 -2.43", "Ga 2.80 -0.01 -1.42", "Ga 0.11 0.04 3.14", "Ga -1.78 -2.53 -0.71", "Ga 0.03 -0.02 -3.19", "N 0.06 -3.18 -0.26", "Ga 1.03 -2.58 -1.83", "N -2.77 1.97 -0.08", "Ga 2.89 0.03 1.81", "Ga -1.75 2.63 1.40"]}, "in_the_perfect_crystal": {"nearest_atoms": "4 N at 2.20–2.22 Å", "ang_off_its_site": 0.02, "host_atoms_that_moved_over_0.3_bonds": 0, "Lowdin_charge_e": 0.8, "moment_added_to_the_cell_muB": 0.0, "charge_correction_eV": 0.37, "atoms": ["Na 0.00 0.00 0.00", "N -1.05 -0.70 1.80", "N -1.05 -0.70 -1.80", "N 2.09 -0.70 0.00", "N -0.01 2.22 0.00", "Ga 1.85 -2.55 0.00", "Ga -0.94 -2.55 1.61", "Ga -0.94 -2.55 -1.61", "Ga -0.03 0.01 -3.18", "Ga -0.03 0.01 3.18", "Ga 1.82 2.61 0.00", "Ga 2.77 0.01 1.58", "Ga 2.77 0.01 -1.58", "Ga -0.92 2.61 -1.58", "Ga -0.92 2.61 1.58", "Ga -2.76 0.01 -1.61", "Ga -2.76 0.01 1.61", "N -0.01 -3.20 0.00"]}}, "run_times": ["r²SCAN relaxation of the host alone in the dipole's cell, with a search for lower electronic states, in our DFT code (576 atoms): 417 s on 32 vCPUs (AMD EPYC).", "a search of a defect's sites and shapes, with the learned potential PET-MAD, 2 runs (576 atoms): 367 to 383 s each on 16 vCPUs (AMD EPYC).", "r²SCAN relaxation of the defect in the dipole's cell, with a search for lower electronic states, in our DFT code, 16 runs (576 atoms): 29 to 231 s each on one H100.", "relaxations with a learned potential, and not DFT, 10 runs (576 atoms): 5 to 15 s each on one shared H100.", "r²SCAN relaxation of the host after the guest has left, in the dipole's cell, with a search for lower electronic states, in our DFT code (576 atoms): 35 s on one H100.", "HSE06 single point of the defect in the dipole's cell, with a search for lower electronic states, in our DFT code, 4 runs (576 atoms): 63 to 120 s each on one H100.", "HSE06 single point of the host alone in the dipole's cell, with a search for lower electronic states, in our DFT code (576 atoms): 57 s on one H200.", "r²SCAN relaxation of carriers that the clean core traps, in the dipole's cell, with a search for lower electronic states, in our DFT code, 4 runs (576 atoms): 450 to 2,179 s each on 32 vCPUs (AMD EPYC, Intel Xeon).", "dielectric-dependent r²SCAN hybrid single point of the defect in the dipole's cell, with a search for lower electronic states, in our DFT code (576 atoms): 79 s on one H100.", "dielectric-dependent r²SCAN hybrid single point of the host alone in the dipole's cell, with a search for lower electronic states, in our DFT code (576 atoms): 71 s on one H200.", "r²SCAN relaxation of the host alone in the perfect supercell, with a search for lower electronic states, in our DFT code (576 atoms): 513 s on 32 vCPUs (AMD EPYC).", "r²SCAN relaxation of the defect in the perfect supercell, with a search for lower electronic states, in our DFT code, 7 runs (576 atoms): 30 to 242 s each on one H100.", "HSE06 single point of the defect in the perfect supercell, with a search for lower electronic states, in our DFT code, 4 runs (576 atoms): 64 to 171 s each on one H100.", "HSE06 single point of the host alone in the perfect supercell, with a search for lower electronic states, in our DFT code (576 atoms): 57 s on one H200.", "dielectric-dependent r²SCAN hybrid single point of the defect in the perfect supercell, with a search for lower electronic states, in our DFT code (576 atoms): 77 s on one H100.", "dielectric-dependent r²SCAN hybrid single point of the host alone in the perfect supercell, with a search for lower electronic states, in our DFT code (576 atoms): 70 s on one H200."]}